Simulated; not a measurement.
{"formula": "NaB12CP", "space_group": "Ima2", "property": "relaxed structure and formation energy", "method": {"name": "r²SCAN", "program": "dft", "known_error": "On alloys and other crystals with few anions or none in our tests, it missed measured formation enthalpies by 0.05 eV per atom and volumes by 1.5% on average. Its competing phases and elements may have used any of our builds. Put on one zero, their energies agreed within 0.13 meV per atom in nine of ten, but about one magnetic run in fifty ended in another state."}, "notes": ["A learned potential took the relaxation's first steps, and DFT finished it. No distortion of lower symmetry was looked for, except any that an order of spins or orbitals brings, so the crystal may be unstable against one.", "The hull is built from a list of measured and predicted phases of these elements, in the same method. Most of those were relaxed by a learned potential and then loosely by DFT, which in a few left the potential's cell as it was.", "A label such as B1 counts that element's sites, in the structure's order.", "Our list of phases has no other structure of this formula, so none was compared.", "The gap in r²SCAN is typically 20 to 30% too narrow, by our tests."], "values": {"formation_energy_eV_per_atom": -0.283, "energy_above_hull_meV_per_atom": 0, "cohesive_energy_eV_per_atom": 6.04, "band_gap_eV": 2.78, "gap_is_direct": false, "least_direct_gap_eV": 3.18, "density_g_per_cm3": 2.69, "volume_Å3_per_atom": 8.06, "magnetic_order": "none", "dimensions_of_bonding": 3, "is_polar": true, "nearest_neighbours_Å": {"B–C": 1.67, "B–B": 1.71, "C–P": 1.88, "Na–B": 2.58}, "neighbours": {"Na": "18 B at 2.58 to 3.20 Å, 1 P at 2.60 Å, 1 C at 2.60 Å and 2 Na at 3.22 Å [4 more B at 3.71 to 3.79 Å]", "B1": "1 C at 1.67 Å and 5 B (2 at 1.79, 2 at 1.80 and 1 at 1.83 Å)", "B2": "5 B (2 at 1.71, 1 at 1.76 and 2 at 1.77 Å) and 1 P at 1.90 Å", "B3": "6 B at 1.71 to 1.80 Å and 1 Na at 2.65 Å", "B4": "6 B (1 at 1.71, 2 at 1.82 and 3 at 1.83 Å) and 1 Na at 2.69 Å", "B5": "1 C at 1.67 Å, 5 B (1 at 1.80, 2 at 1.81 and 2 at 1.83 Å) and 1 Na at 2.80 Å", "B6": "5 B at 1.71 to 1.81 Å, 1 P at 1.92 Å and 1 Na at 2.86 Å", "B7": "6 B at 1.77 to 1.87 Å and 2 Na at 2.58 and 2.71 Å", "B8": "6 B at 1.73 to 1.83 Å and 2 Na at 2.63 and 2.82 Å", "C": "3 B at 1.67 Å, 1 P at 1.88 Å and 1 Na at 2.60 Å", "P": "1 C at 1.88 Å, 3 B (1 at 1.90 and 2 at 1.92 Å) and 1 Na at 2.60 Å"}, "lowest_mixture_of_other_formulas": [{"formula": "NaB13C2", "space_group": "Imma", "share_of_atoms": 0.533, "formation_energy_eV_per_atom": -0.188, "structure_is_by_analogy": true}, {"formula": "B6P", "space_group": "R-3m", "share_of_atoms": 0.404, "formation_energy_eV_per_atom": -0.326, "structure_is_from": "the Materials Project"}, {"formula": "Na3P", "space_group": "P6_3/mmc", "share_of_atoms": 0.036, "formation_energy_eV_per_atom": -0.469, "structure_is_from": "the Materials Project"}, {"formula": "NaB3", "space_group": "P4/mbm", "share_of_atoms": 0.027, "formation_energy_eV_per_atom": -0.109, "structure_is_by_analogy": true}], "energy_above_that_mixture_meV_per_atom": -31}, "structure": {"cell": {"a": 5.754, "b": 8.201, "c": 10.252}, "sites": [["Na", "4b", 0.25, 0.0877, 0], ["B", "4b", 0.25, 0.5717, 0.1528], ["B", "4b", 0.25, 0.5934, 0.8315], ["B", "4b", 0.25, 0.7153, 0.4103], ["B", "4b", 0.25, 0.726, 0.5764], ["B", "8c", 0.0067, 0.1968, 0.6612], ["B", "8c", 0.0067, 0.713, 0.8225], ["B", "8c", 0.0871, 0.5918, 0.6847], ["B", "8c", 0.0908, 0.5838, 0.3025], ["C", "4b", 0.25, 0.1198, 0.5969], ["P", "4b", 0.25, 0.115, 0.4134]], "relaxed_in": "r²SCAN", "before_relaxation": {"source": "a guess, made by putting other elements into another crystal's structure, and relaxing or resizing it with learned potentials", "space_group": "Ima2", "cell": {"a": 5.752, "b": 8.193, "c": 10.257}, "sites": [["Na", "4b", 0.25, 0.0869, 0], ["B", "4b", 0.25, 0.5727, 0.1529], ["B", "4b", 0.25, 0.5936, 0.8327], ["B", "4b", 0.25, 0.7141, 0.4112], ["B", "4b", 0.25, 0.7252, 0.5765], ["B", "8c", 0.0059, 0.1973, 0.6611], ["B", "8c", 0.007, 0.7137, 0.8234], ["B", "8c", 0.087, 0.5918, 0.6849], ["B", "8c", 0.0903, 0.5835, 0.3027], ["C", "4b", 0.25, 0.1197, 0.5974], ["P", "4b", 0.25, 0.1151, 0.4133]]}}, "notes_on_the_results": {"notes": ["The formation energy is relative to bcc Na, α-rhombohedral B, graphite and black P (measured enthalpies usually start from red P or else from white P, which lies higher).", "The relaxed crystal is itself among the listed phases, one built by analogy with a form of LiB₁₂CP.", "No moments survive from a start with parallel spins.", "The band gap is indirect, from the zone-boundary point k = (0, 0, 1) to the zone-boundary point k = (0.5, 0.5, 0). The least direct gap lies at the zone-boundary point k = (0.5, 0.5, 0). Here k is in the reciprocal axes of the conventional cell."]}, "run_times": {"relaxation_and_ground_state": ["The learned potential PET-MAD, first guess at the structure, which DFT may not use (30 atoms): 12 s on 4 vCPUs (AMD EPYC).", "r²SCAN single point (30 atoms, 45 k-points, spin-polarised): 18 s on 4 vCPUs (Intel Xeon).", "r²SCAN single point (30 atoms, 192 k-points): 13 s on 16 vCPUs (Intel Xeon).", "r²SCAN relaxation (30 atoms, 45 k-points, 5 steps): 7 s on 16 vCPUs (Intel Xeon).", "r²SCAN single point with band energies, 2 runs (30 atoms, 45 k-points): 10 s (bands at 32 k-points) and 12 s (bands at 65 k-points) on 16 vCPUs (Intel Xeon).", "Together these used 13 vCPU-minutes."]}}